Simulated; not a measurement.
{"formula": "BaMgH4", "space_group": "Cmcm", "property": "Bader charges", "method": {"name": "r²SCAN, with Bader's analysis of the density", "program": "our DFT code", "known_error": "In our tests on over 100 crystals, our DFT code's and VASP's mean charges of an element differed by 0.01 e in the median, and by about 0.3 e at most, in perchlorates, where our DFT code's match a calculation with all the electrons."}, "notes": ["Sites are numbered by element in the order of the structure's list, and are given only where an element's atoms differ by 0.05 e or more.", "A Bader charge is not an oxidation state: in a salt it's usually smaller, and in an alloy it also counts how the atoms share the space.", "Our own script averages the atoms' charges, and gives any maximum of the density on a bond between two like atoms of a non-metal or metalloid to those atoms.", "The remaining notes are on the crystal's structure and ground state.", "The gap in r²SCAN is typically 20 to 30% too narrow, by our tests."], "structure": {"cell": {"a": 4.17, "b": 13.681, "c": 5.68}, "sites": [["Ba", "4c", 0, 0.3629, 0.25], ["Mg", "4c", 0, 0.0961, 0.25], ["H", "4a", 0, 0, 0], ["H", "4c", 0, 0.5836, 0.25], ["H", "8f", 0, 0.1891, 0.0083]], "relaxed_in": "r²SCAN", "starting_structure": "a calculated one from the Materials Project"}, "values": {"mean_charges_e": {"Ba": 1.46, "Mg": 1.65, "H": -0.78}, "charges_of_unlike_sites_e": {"H1": -0.81, "H2": -0.79, "H3": -0.75}, "mean_basin_volumes_Å3": {"Ba": 26.0, "Mg": 5.8, "H": 12.3}}, "ground_state": {"method": "r²SCAN", "program": "our DFT code", "energy_above_hull_meV_per_atom": 5, "magnetic_order": "none"}, "run_times": {"this_property": ["Our DFT code, r²SCAN single point with Bader charges (12 atoms, 240 k-points): 9 s on 4 vCPUs (AMD EPYC)."]}}